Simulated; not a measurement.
{"formula": "NaAlH4", "space_group": "I4_1/a", "property": "surface energy and band edges", "of": {"face": "(1 1 2)", "termination": "H, with H at 0.83 Å beneath it as cut"}, "method": {"name": "r²SCAN on a slab, with HSE06 for the band edges that are marked so", "program": "dft", "known_error": "In our tests on ten faces, ionisation energies were on average 0.4 eV off in HSE06 and 0.8 in r²SCAN, and up to 1.1 and 1.7 too low (MgO), and seven faces' affinities 0.3 and 0.4 eV off on average, and up to 0.9 and 1.2; the surface energy is untested."}, "notes": ["The cut isn't flat, but goes round some atoms.", "The cut breaks 17.4 Na–H (2.38 to 2.39 Å) bonds per nm², for the two new faces together.", "The slab is bare and stoichiometric. A learned potential (PET-OMat) chose its cut and starting positions, from which r²SCAN relaxed it, with its middle held. A reconstruction may have been missed.", "The remaining notes are on the crystal's structure and ground state.", "The gap in r²SCAN is typically 20 to 30% too narrow, by our tests."], "caution": "The crystal's structure or ground state is in some doubt; see the notes after the results.", "structure": {"origin_choice": 2, "cell": {"a": 4.957, "c": 11.052}, "sites": [["Na", "4a", 0, 0.25, 0.125], ["Al", "4b", 0, 0.25, 0.625], ["H", "16f", 0.1403, 0.013, 0.7055]], "relaxed_in": "r²SCAN", "starting_structure": "a measured one from the Crystallography Open Database", "slab": {"atoms": 72, "thickness_A": 17.8, "surface_cell": {"a": 6.54, "b": 7.01, "gamma": 90.0}}}, "values": {"surface_energy_J_per_m2": 0.24, "ionisation_energy_eV": 6.97, "electron_affinity_eV": 1.76, "ionisation_energy_hse06_eV": 7.42, "electron_affinity_hse06_eV": 1.61, "gap_at_face_eV": 5.21, "tensile_surface_stress_averaged_over_directions_N_per_m": 0.3, "outer_atoms_move_out_from_slab_middle_A": {"H": 0.17}}, "ground_state": {"method": "r²SCAN", "program": "dft", "energy_above_hull_meV_per_atom": 0, "magnetic_order": "none"}, "notes_on_the_results": {"notes": ["The remaining notes are on the crystal's structure and ground state.", "Its volume ends 5% smaller than in the measured structure from which it began, which is beyond the usual error.", "Only estimates put some other structures of this formula higher, so one may still be lower. They rest partly on a stored DFT result in the DFT code's r²SCAN, and partly on structures that a learned potential relaxed, and DFT didn't."]}, "run_times": {"this_property": ["The learned potential PET-OMat, first guess at the structure, which DFT may not use (12 atoms): 9 s on 4 vCPUs (Intel Xeon).", "The learned potential PET-OMat, screening and relaxations of candidate slabs, 3 runs (at most 128 atoms): from 2.2 min (1 face) to 10 min (13 faces) on 16 vCPUs (AMD EPYC), summing to 15 min.", "r²SCAN relaxation in a fixed cell, 2 runs (cell with vacuum, 4 steps): 12 s (24 atoms, 16 k-points) and 12 s (36 atoms, 12 k-points) on 4 vCPUs (AMD EPYC).", "r²SCAN relaxation in a fixed cell (48 atoms, 9 k-points, cell with vacuum, 4 steps): 10 s on 16 vCPUs (Intel Xeon).", "r²SCAN single point, 4 runs: from 4 s (12 atoms, 5×5×5 k-mesh) to 9 s (12 atoms, 120 k-points) on 4 vCPUs, summing to 28 s.", "r²SCAN single point, 2 runs (cell with vacuum): 6 s (48 atoms, 12 k-points) and 8 s (36 atoms, 20 k-points) on 16 vCPUs (AMD EPYC).", "r²SCAN relaxation in a fixed cell, 5 runs (cell with vacuum): from 8 s (36 atoms, 16 k-points, 2 steps) to 26 s (72 atoms, 9 k-points, 5 steps) on 16 vCPUs (AMD EPYC), summing to 71 s.", "r²SCAN single point, 5 runs (cell with vacuum): from 8 s (36 atoms, 25 k-points) to 15 s (60 atoms, 20 k-points) on 16 vCPUs (AMD EPYC), summing to 59 s.", "r²SCAN single point, 4 runs (cell with vacuum): from 9 s (24 atoms, 9 k-points) to 17 s (48 atoms, 4 k-points) on 4 vCPUs (AMD EPYC), summing to 52 s.", "r²SCAN single point with band energies, 4 runs (cell with vacuum): from 12 s (36 atoms, 25 k-points, bands at 38 k-points) to 30 s (72 atoms, 12 k-points, bands at 20 k-points) on 16 vCPUs (AMD EPYC), summing to 87 s.", "r²SCAN single point with band energies, 2 runs (12 atoms, bands at 1 k-point): 5 s (4×4×4 k-mesh) and 6 s (75 k-points) on 4 vCPUs (AMD EPYC).", "HSE06 single point with band energies (12 atoms, 4×4×4 k-mesh, bands at 5 k-points): 17 s on 16 vCPUs (AMD EPYC).", "HSE06 single point, 4 runs (cell with vacuum): from 12 s (24 atoms, 9 k-points) to 22 s (48 atoms, 4 k-points) on 16 vCPUs (AMD EPYC), summing to 73 s.", "Together these used 5.6 vCPU-hours.", "These runs were for 4 cuts of its faces together."]}}